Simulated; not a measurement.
{"material": "amorphous SiO₂/largely crystalline HfO₂ with an oxide layer of 50% Nb and 50% Zr", "family": "dipole layers between amorphous silica and largely crystalline hafnia", "design": {"dopant": "Nb", "codopant": "Zr", "share": 50}, "added_cations_1e14_per_cm2": {"Nb": 3.63, "Zr": 3.63}, "method": "Learned potentials made this structure. NEP89 quenched the two films, and PET-MAD relaxed them, and then, with every mass set to 25 u, melted the middle of the stack at 5000 K, held it at 3200 K for 4.5 ps, cooled it to 1400 K in 9 ps and then to 100 K, and relaxed it. r²SCAN at 500 eV (PAW, Γ point, dipole correction) then relaxed it for up to 12 steps, towards 0.12 eV/Å. Atoms tagged 0 stayed where the potentials put them, and those tagged 2 moved as one body. The undoped stacks' and crystalline oxides' values were calculated beforehand in the DFT code, with the same PAW files. A threshold shift is the vacuum step of a blank, which is the same stack with a layer of HfO₂, less this stack's.", "check_against_measurements": "This method missed its check: for six elements, differences between mean shifts were 0.32 V off, where 0.25 was allowed and predicting no change gives 0.44. That supports a large change's direction, and not its size. The other quantities are unchecked. No measured shift was compared for Nb. No measured shift was compared for Zr.", "limits": "There is no silicon channel, gate metal or fixed charge, and the layer was put at the interface by hand. The potentials have no explicit long-range electrostatics. PET-MAD's energies favour large dipoles more than r²SCAN's do, so it probably exaggerates differences between layers. The slab's free faces can set its gap. The melt's height is fixed by an assumed volume for each oxide, which the added thickness mostly repeats.", "note": "This is one small glass. Its step scatters from glass to glass by 0.6 to 1.2 V, depending on the layer, so only the mean of many is a prediction. A state's shares are as the DFT code divides it among the atoms, and another division would give other shares.", "zero_of_the_shifts": "The blank only adds HfO₂ to HfO₂, which should shift nothing, yet its vacuum step lies 0.26 ± 0.05 V from that of the stack with no layer, for an unknown cause. So the zero of these shifts is unsure by about that much, and those from the blank were mostly more negative than the measured ones. This layer's mean shift is negative from the blank and positive from the stack with no layer, so the calculation doesn't show which way it moves a threshold.", "threshold_shift_of_all_cells_V": {"mean": -0.132, "standard_error": 0.067, "cells": 126, "mean_from_the_stack_with_no_layer": 0.133}, "r2SCAN": {"vacuum_step_hafnia_less_silica_eV": -1.944, "slab_gap_eV": 3.073, "highest_filled_state_shares": {"O": 0.95, "Si": 0.0, "Hf": 0.03, "Nb": 0.0, "Zr": 0.01}, "lowest_empty_state_shares": {"O": 0.29, "Si": 0.0, "Hf": 0.05, "Nb": 0.65, "Zr": 0.0}, "threshold_shift_V": 0.529, "largest_force_left_eV_per_angstrom": 0.093, "dopants": {"Nb": {"effective_coordination_number": 4.93, "oxygen_bond_angstrom": 1.94, "share_of_its_oxygens_on_Si": 0.06, "share_of_its_oxygens_on_Hf": 0.56}, "Zr": {"effective_coordination_number": 4.49, "oxygen_bond_angstrom": 2.027, "share_of_its_oxygens_on_Si": 0.28, "share_of_its_oxygens_on_Hf": 0.44}}, "Si_O_Si_bridges": 45, "oxygens_on_one_Si": 6, "O_O_bonds": 0}, "structure_from_the_learned_potentials": {"cell_angstrom": [10.5, 10.5, 29.0], "elements": "O O O O O Si Si O Si Si Si O Si Si O O O Si O Si Si O O Si Si Si O O O O O Si O O O O O O O O Si O O O Si O O O O O O O O Si O O O Si Si O Si Si Si O Si O Si O O O O O Hf O O O Hf O Hf O O O O O O O Hf O O O Hf Hf O O O O Hf O O O O O O Hf Hf O Hf O Hf O O Hf O O Hf Hf O O Hf O Hf O Hf O Hf O Hf O O Hf O Hf O O Hf O O O O O O O Hf Hf O Nb O Nb O O O O O O Zr Zr O O O O O Nb Zr O Nb O Zr O O O", "tags": "10101100000011110010110100110001001100111010000101011100101101001011011021122222121211221221222121211111111222211122211221121112221212122121121111111111111111111111111111", "positions_angstrom": [[9.895, 7.38, 10.484], [6.463, 9.793, 5.006], [8.4, 5.754, 12.034], [7.145, 3.904, 5.387], [6.465, 7.39, 18.258], [9.339, 0.774, 8.772], [5.062, 9.721, 5.844], [4.737, 3.018, 5.93], [2.286, 0.317, 5.924], [1.471, 7.931, 7.193], [6.609, 5.971, 8.28], [3.157, 4.156, 7.66], [2.11, 5.578, 11.481], [9.684, 5.846, 11.007], [1.222, 8.124, 8.773], [3.044, 4.542, 12.273], [5.326, 6.929, 7.905], [5.747, 4.28, 6.122], [1.435, 1.947, 14.323], [3.699, 2.698, 7.12], [0.286, 8.664, 9.971], [4.769, 2.958, 11.119], [3.79, 0.089, 5.288], [4.584, 4.022, 12.35], [8.681, 3.822, 5.955], [6.807, 9.943, 8.274], [9.873, 9.937, 9.533], [2.406, 7.025, 12.061], [4.597, 8.189, 5.735], [6.177, 4.528, 7.673], [0.676, 4.201, 8.299], [4.034, 2.097, 9.919], [8.748, 3.639, 7.575], [8.982, 10.395, 5.067], [0.53, 5.282, 11.704], [6.791, 5.907, 9.869], [1.889, 9.407, 6.636], [8.011, 6.479, 7.559], [9.771, 2.176, 9.489], [7.712, 0.735, 8.715], [2.165, 4.148, 8.936], [4.516, 2.015, 8.339], [3.09, 2.456, 16.476], [9.978, 0.842, 7.283], [9.97, 1.032, 5.668], [5.452, 10.163, 7.384], [8.366, 7.775, 5.244], [2.528, 2.783, 9.787], [2.732, 6.909, 6.941], [3.984, 8.661, 10.924], [0.962, 0.732, 5.06], [8.3, 1.788, 15.606], [2.832, 9.323, 13.237], [2.638, 8.594, 11.806], [9.45, 2.54, 5.308], [2.49, 1.681, 6.798], [6.58, 7.601, 11.865], [7.912, 9.303, 5.585], [5.136, 9.809, 10.799], [6.215, 9.345, 9.646], [9.066, 6.73, 6.299], [6.838, 6.099, 11.479], [4.341, 6.862, 6.595], [4.889, 5.607, 5.69], [3.453, 8.808, 14.66], [9.337, 5.275, 5.617], [9.74, 3.666, 8.832], [5.889, 10.125, 12.175], [0.046, 7.358, 6.629], [2.411, 5.435, 9.886], [9.261, 4.792, 9.865], [7.828, 9.237, 7.219], [9.573, 9.409, 22.454], [9.255, 5.827, 20.204], [6.651, 2.455, 20.286], [0.186, 0.659, 22.174], [6.904, 7.658, 23.545], [5.753, 2.409, 23.984], [4.314, 2.407, 22.464], [2.945, 9.4, 23.926], [4.33, 0.595, 18.416], [0.501, 5.909, 23.99], [0.284, 2.488, 16.556], [5.754, 5.912, 23.984], [2.296, 4.627, 15.312], [3.99, 2.364, 20.326], [6.905, 4.159, 23.55], [2.944, 5.903, 23.938], [9.354, 0.592, 18.325], [0.186, 4.157, 22.177], [9.57, 2.409, 22.456], [7.838, 7.669, 19.84], [2.908, 0.657, 21.979], [5.434, 4.157, 22.168], [2.945, 2.399, 23.943], [1.52, 6.008, 20.031], [9.572, 5.909, 22.453], [9.284, 2.394, 20.306], [0.501, 2.406, 23.994], [6.449, 4.266, 18.372], [10.449, 9.541, 16.44], [6.632, 9.694, 16.826], [4.033, 9.354, 20.295], [0.08, 2.395, 18.639], [7.577, 3.185, 16.735], [1.518, 9.391, 20.016], [5.376, 9.261, 18.25], [5.435, 7.655, 22.158], [4.316, 5.905, 22.463], [2.911, 7.645, 21.978], [8.192, 2.412, 23.922], [2.691, 7.692, 19.82], [5.009, 8.521, 14.581], [7.89, 4.842, 15.774], [1.653, 7.654, 23.563], [1.652, 4.154, 23.57], [8.161, 4.159, 21.965], [4.866, 5.519, 16.58], [0.01, 5.945, 18.547], [8.161, 0.663, 21.965], [6.902, 0.659, 23.547], [4.074, 5.949, 20.233], [7.909, 0.775, 19.835], [8.192, 9.409, 23.914], [7.818, 4.151, 19.926], [7.054, 1.544, 18.098], [2.804, 0.598, 19.856], [2.909, 4.146, 21.986], [0.502, 9.406, 23.991], [4.318, 9.405, 22.456], [1.53, 2.33, 20.062], [1.654, 0.655, 23.565], [7.522, 6.991, 14.304], [0.189, 7.659, 22.169], [2.547, 4.153, 19.886], [5.754, 9.409, 23.977], [8.193, 5.913, 23.917], [6.764, 9.517, 19.707], [8.163, 7.657, 21.962], [1.446, 0.642, 18.169], [5.553, 2.863, 16.503], [5.432, 0.659, 22.162], [5.265, 2.446, 18.674], [0.022, 9.394, 18.645], [3.947, 4.143, 18.456], [8.929, 5.94, 14.632], [1.294, 9.189, 11.122], [0.824, 3.514, 15.035], [1.067, 4.194, 18.436], [4.193, 0.575, 10.369], [2.582, 7.544, 15.173], [10.227, 7.298, 14.264], [8.141, 9.728, 14.358], [9.977, 4.305, 14.052], [8.349, 10.417, 16.131], [1.93, 0.971, 16.15], [9.252, 9.447, 20.324], [4.033, 7.617, 18.28], [8.99, 3.842, 18.23], [9.241, 7.736, 18.425], [4.666, 3.637, 13.958], [4.16, 3.99, 15.775], [0.778, 7.697, 15.877], [10.254, 5.986, 16.446], [5.251, 5.916, 18.598], [3.118, 9.972, 15.757], [6.632, 8.773, 13.486], [6.687, 5.907, 20.142], [5.77, 5.101, 12.163], [1.238, 7.643, 18.073]]}, "structure_after_r2SCAN": {"cell_angstrom": [10.5, 10.5, 29.0], "elements": "O O O O O Si Si O Si Si Si O Si Si O O O Si O Si Si O O Si Si Si O O O O O Si O O O O O O O O Si O O O Si O O O O O O O O Si O O O Si Si O Si Si Si O Si O Si O O O O O Hf O O O Hf O Hf O O O O O O O Hf O O O Hf Hf O O O O Hf O O O O O O Hf Hf O Hf O Hf O O Hf O O Hf Hf O O Hf O Hf O Hf O Hf O Hf O O Hf O Hf O O Hf O O O O O O O Hf Hf O Nb O Nb O O O O O O Zr Zr O O O O O Nb Zr O Nb O Zr O O O", "tags": "10101100000011110010110100110001001100111010000101011100101101001011011021122222121211221221222121211111111222211122211221121112221212122121121111111111111111111111111111", "positions_angstrom": [[9.887, 7.392, 10.488], [6.463, 9.793, 5.006], [8.412, 5.747, 12.03], [7.145, 3.904, 5.387], [6.386, 7.113, 17.892], [9.322, 0.785, 8.763], [5.062, 9.721, 5.844], [4.737, 3.018, 5.93], [2.286, 0.317, 5.924], [1.471, 7.931, 7.193], [6.609, 5.971, 8.28], [3.157, 4.156, 7.66], [2.119, 5.591, 11.419], [9.702, 5.851, 10.976], [1.211, 8.129, 8.774], [3.083, 4.587, 12.208], [5.326, 6.929, 7.905], [5.747, 4.28, 6.122], [1.264, 1.568, 13.997], [3.699, 2.698, 7.12], [0.263, 8.684, 9.956], [4.812, 3.023, 11.002], [3.79, 0.089, 5.288], [4.599, 4.016, 12.267], [8.681, 3.822, 5.955], [6.807, 9.943, 8.274], [9.826, 9.929, 9.512], [2.361, 7.053, 11.952], [4.597, 8.189, 5.735], [6.177, 4.528, 7.673], [0.676, 4.201, 8.299], [4.027, 2.106, 9.897], [8.748, 3.639, 7.575], [8.982, 10.395, 5.067], [0.546, 5.261, 11.649], [6.8, 5.895, 9.866], [1.889, 9.407, 6.636], [8.011, 6.479, 7.559], [9.769, 2.178, 9.49], [7.697, 0.757, 8.689], [2.163, 4.139, 8.922], [4.516, 2.015, 8.339], [3.055, 1.972, 16.088], [9.978, 0.842, 7.283], [9.97, 1.032, 5.668], [5.452, 10.163, 7.384], [8.366, 7.775, 5.244], [2.515, 2.778, 9.781], [2.732, 6.909, 6.941], [3.952, 8.698, 10.893], [0.962, 0.732, 5.06], [8.306, 1.667, 15.312], [2.771, 9.246, 13.246], [2.598, 8.622, 11.754], [9.45, 2.54, 5.308], [2.49, 1.681, 6.798], [6.575, 7.603, 11.836], [7.912, 9.303, 5.585], [5.122, 9.828, 10.817], [6.219, 9.389, 9.671], [9.066, 6.73, 6.299], [6.833, 6.1, 11.465], [4.341, 6.862, 6.595], [4.889, 5.607, 5.69], [3.34, 8.445, 14.569], [9.337, 5.275, 5.617], [9.738, 3.664, 8.827], [5.811, 10.093, 12.238], [0.046, 7.358, 6.629], [2.422, 5.444, 9.834], [9.249, 4.801, 9.848], [7.828, 9.237, 7.219], [9.456, 9.121, 22.115], [9.158, 5.546, 19.879], [6.56, 2.161, 19.937], [0.068, 0.371, 21.836], [6.787, 7.371, 23.206], [5.636, 2.121, 23.646], [4.196, 2.119, 22.126], [2.828, 9.113, 23.588], [4.283, 0.296, 18.109], [0.384, 5.622, 23.652], [0.244, 2.155, 16.272], [5.636, 5.624, 23.646], [2.167, 4.219, 15.078], [3.905, 2.095, 19.984], [6.788, 3.872, 23.212], [2.826, 5.616, 23.6], [9.282, 0.313, 18.025], [0.069, 3.87, 21.839], [9.453, 2.122, 22.118], [7.74, 7.409, 19.494], [2.79, 0.37, 21.641], [5.316, 3.869, 21.83], [2.827, 2.112, 23.604], [1.429, 5.722, 19.699], [9.454, 5.622, 22.114], [9.183, 2.128, 19.969], [0.384, 2.119, 23.655], [6.347, 3.986, 18.071], [10.394, 9.345, 16.16], [6.538, 9.466, 16.421], [3.933, 9.06, 19.966], [0.01, 2.118, 18.338], [7.485, 3.032, 16.403], [1.428, 9.107, 19.719], [5.292, 8.978, 17.83], [5.317, 7.368, 21.82], [4.199, 5.617, 22.125], [2.794, 7.357, 21.64], [8.075, 2.125, 23.584], [2.59, 7.411, 19.48], [4.9, 8.246, 14.548], [7.794, 4.638, 15.414], [1.536, 7.367, 23.225], [1.534, 3.866, 23.231], [8.044, 3.871, 21.627], [4.768, 5.244, 16.32], [-0.087, 5.658, 18.224], [8.044, 0.375, 21.626], [6.784, 0.372, 23.209], [3.979, 5.6, 19.863], [7.81, 0.5, 19.501], [8.075, 9.122, 23.576], [7.728, 3.885, 19.594], [7.028, 1.264, 17.734], [2.73, 0.313, 19.521], [2.791, 3.859, 21.647], [0.385, 9.119, 23.653], [4.201, 9.118, 22.118], [1.441, 2.055, 19.762], [1.536, 0.367, 23.227], [7.486, 6.929, 14.266], [0.072, 7.372, 21.831], [2.468, 3.862, 19.531], [5.636, 9.121, 23.639], [8.076, 5.625, 23.578], [6.672, 9.249, 19.303], [8.046, 7.369, 21.624], [1.362, 0.371, 17.894], [5.483, 2.572, 16.206], [5.314, 0.371, 21.824], [5.193, 2.135, 18.328], [-0.046, 9.116, 18.346], [3.805, 3.77, 18.025], [8.864, 5.791, 14.336], [1.264, 9.252, 11.094], [0.673, 3.157, 14.699], [0.979, 3.912, 18.112], [4.193, 0.61, 10.41], [2.48, 7.093, 14.798], [10.172, 7.143, 13.972], [8.169, 9.635, 14.168], [9.873, 4.057, 13.783], [8.299, 10.327, 15.947], [1.762, 0.588, 15.809], [9.146, 9.167, 19.995], [3.947, 7.324, 17.953], [8.916, 3.624, 17.897], [9.153, 7.465, 18.102], [4.631, 3.446, 13.799], [4.018, 3.667, 15.587], [0.733, 7.475, 15.587], [10.157, 5.787, 16.125], [5.166, 5.656, 18.245], [2.827, 9.381, 15.818], [6.559, 8.704, 13.51], [6.596, 5.653, 19.801], [5.798, 5.092, 12.178], [1.153, 7.376, 17.776]]}, "run_times": ["melt and quench of 2 cells with the learned potential PET-MAD, 64 runs (170 atoms): 2,002 to 7,638 s each on 4 vCPUs (AMD EPYC, Intel Xeon).", "r²SCAN relaxation, 128 runs (170 atoms): 120 to 1,322 s each on 16 vCPUs (AMD EPYC, Intel Xeon).", "HSE06 single point, 4 runs (170 atoms): 693 to 792 s each on 16 vCPUs (AMD EPYC)."]}